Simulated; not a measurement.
{"formula": "Nb4GeB2P", "space_group": "P-6m2", "property": "Bader charges", "method": {"name": "r²SCAN, with Bader's analysis of the density", "program": "our DFT code", "known_error": "In our tests on over 100 crystals, our DFT code's and VASP's mean charges of an element differed by 0.01 e in the median, and by about 0.3 e at most, in perchlorates, where our DFT code's match a calculation with all the electrons."}, "notes": ["Sites are numbered by element in the order of the structure's list, and are given only where an element's atoms differ by 0.05 e or more.", "A Bader charge is not an oxidation state: in a salt it's usually smaller, and in an alloy it also counts how the atoms share the space.", "Our own script averages the atoms' charges, and gives any maximum of the density on a bond between two like atoms of a non-metal or metalloid to those atoms.", "Electrons between the atoms, as in an electride, count as an atom's unless the density has a maximum there."], "structure": {"cell": {"a": 3.32, "c": 12.197}, "sites": [["Nb", "2g", 0, 0, 0.361], ["Nb", "2h", "1/3", "2/3", 0.1586], ["Ge", "1a", 0, 0, 0], ["B", "2i", "2/3", "1/3", 0.2573], ["P", "1d", "1/3", "2/3", 0.5]], "relaxed_in": "r²SCAN", "starting_structure": "a calculated one from the Open Quantum Materials Database"}, "values": {"mean_charges_e": {"Nb": 1.3, "Ge": -0.84, "B": -1.57, "P": -1.22}, "charges_of_unlike_sites_e": {"Nb1": 1.39, "Nb2": 1.22}, "mean_basin_volumes_Å3": {"Nb": 13.2, "Ge": 20.1, "B": 12.5, "P": 18.3}}, "ground_state": {"method": "r²SCAN", "program": "our DFT code", "energy_above_hull_meV_per_atom": 68, "magnetic_order": "none"}, "run_times": {"this_property": ["Our DFT code, r²SCAN single point with Bader charges (8 atoms, 900 k-points): 29 s on 4 vCPUs (AMD EPYC)."]}}